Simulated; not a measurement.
{"formula": "V2W3Mo2", "space_group": "C2/m", "property": "plasma frequency and Fermi velocity", "method": {"name": "r²SCAN", "program": "The DFT code and BoltzTraP2 26.3.1", "known_error": "In our tests on 28 metals, its plasma frequencies missed the measured ones by 13% in the median and were mostly too high, most of all in the magnets Fe and FeSn, at 1.7 and 2.6 times the measured."}, "notes": ["BoltzTraP2 interpolated the bands from 4237 irreducible k-points. The sums over the Fermi surface are at 300 K, without spin–orbit coupling. The plasma frequency is Drude's, unscreened. All electrons are taken to have one mean free path λ, which isn't calculated. Correlations that make electrons heavier are left out."], "structure": {"cell": {"a": 9.306, "b": 4.411, "c": 5.156, "beta": 95.67}, "sites": [["V", "4i", 0.2857, 0, 0.1385], ["W", "2a", 0, 0, 0], ["W", "4i", 0.1455, 0, 0.5729], ["Mo", "4i", 0.4281, 0, 0.7153]], "relaxed_in": "r²SCAN", "starting_structure": "a calculated one from the Alexandria database"}, "values": {"plasma_frequency_eV": 6.4, "rms_fermi_velocity_1e5_m_per_s": 7.25, "resistivity_times_mean_free_path_1e-16_ohm_m2": 9.25, "lowest_plasma_frequency_eV": 5.92, "highest_plasma_frequency_eV": 6.74, "resistivity_times_mean_free_path_along_best_axis_1e-16_ohm_m2": 8.73, "resistivity_times_mean_free_path_along_worst_axis_1e-16_ohm_m2": 10.4}, "ground_state": {"method": "r²SCAN", "program": "dft", "energy_above_hull_meV_per_atom": 15, "magnetic_order": "none"}, "notes_on_the_results": {"notes": ["The plasma frequency is 6.74 eV along b, 6.51 at 18° from [10−1] and 5.92 at 14° from [101], with a root mean square of 6.40. On their own k-mesh, these sums have 0.45 states per eV and atom at the Fermi level.", "The resistivity times λ is 8.73 × 10⁻¹⁶ Ω m² at 12° from [10−1], 8.83 along b and 10.4 at 20° from [101], with a harmonic mean of 9.25."]}, "run_times": {"this_property": ["r²SCAN single point with band energies, 9 runs (7 atoms, 486 k-points): from 11 s (bands at 208 k-points) to 19 s (bands at 1,412 k-points) on 16 vCPUs (AMD EPYC), summing to 2.1 min.", "BoltzTraP2, band interpolation and Boltzmann transport, 3 runs (7 atoms, 6 bands): from 9 s (208 irreducible k-points) to 16 s (1,411 irreducible k-points) on 4 vCPUs (Intel Xeon), summing to 36 s.", "BoltzTraP2, band interpolation and Boltzmann transport (7 atoms, 6 bands, 4,237 irreducible k-points): 45 s on 32 vCPUs (Intel Xeon).", "Together these used 61 vCPU-minutes."]}}